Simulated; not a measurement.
{"formula": "Ba4RhAsI2", "space_group": "P2/m", "property": "band gap", "method": {"name": "HSE06, without phonons or spin–orbit coupling, but for the values that name the coupling", "program": "dft", "known_error": "In our tests on 13 compounds of Ru, Rh or Os without moments, to which it gave under 2.3 eV, HSE06's gap was always wider than the measured one, by 0.35 eV on average."}, "notes": ["HSE06's band edges were sought on its k-mesh, at points where the ground state's bands lie at or near their edges, and where its own levels pointed to a narrower gap. So a place that symmetry doesn't fix is usually taken from those bands, and is only rough.", "The change that spin–orbit coupling makes to the gap is from HSE06 made self-consistent with it.", "Coordinates of k are in the reciprocal axes of the conventional cell."], "structure": {"cell": {"a": 8.074, "b": 4.686, "c": 8.704, "beta": 108.13}, "sites": [["Ba", "2m", 0.2531, 0, 0.8009], ["Ba", "2n", 0.2271, 0.5, 0.1985], ["Rh", "1a", 0, 0, 0], ["As", "1e", 0.5, 0.5, 0], ["I", "1f", 0, 0.5, 0.5], ["I", "1g", 0.5, 0, 0.5]], "relaxed_in": "r²SCAN+rVV10", "starting_structure": "a calculated one from the Alexandria database"}, "values": {"band_gap_eV": 1.22, "gap_type": "indirect", "valence_top_at": "zone-boundary point k = (0.5, 0.5, 0)", "conduction_bottom_at": "near k = (0.28, 0, 0.24)", "least_direct_gap_eV": 1.51, "least_direct_gap_at": "near k = (0.06, 0.5, 0.11)", "band_gap_with_spin_orbit_eV": 1.21, "least_direct_gap_with_spin_orbit_eV": 1.51}, "ground_state": {"method": "r²SCAN+rVV10", "program": "dft", "energy_above_hull_meV_per_atom": 0, "band_gap_eV": 1.09, "band_gap_with_spin_orbit_eV": 1.09, "magnetic_order": "none"}, "run_times": {"this_property": ["HSE06 single point with band energies, 2 runs (8 atoms): 12 s (12 k-points, bands at 3 k-points) and 34 s (50 k-points, bands at 9 k-points) on 16 vCPUs (Intel Xeon).", "HSE06+SOC single point with band energies (8 atoms, 12 k-points, bands at 3 k-points): 77 s on 16 vCPUs (Intel Xeon).", "Together these used 33 vCPU-minutes."]}}